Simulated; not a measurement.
{"formula": "Sc2RhZn16", "space_group": "R3m", "property": "Bader charges", "method": {"name": "r²SCAN, with Bader's analysis of the density", "program": "our DFT code", "known_error": "In our tests on over 100 crystals, our DFT code's and VASP's mean charges of an element differed by 0.01 e in the median, and by about 0.3 e at most, in perchlorates, where our DFT code's match a calculation with all the electrons."}, "notes": ["Sites are numbered by element in the order of the structure's list, and are given only where an element's atoms differ by 0.05 e or more.", "A Bader charge is not an oxidation state: in a salt it's usually smaller, and in an alloy it also counts how the atoms share the space.", "Our own script averages the atoms' charges, and gives any maximum of the density on a bond between two like atoms of a non-metal or metalloid to those atoms.", "Electrons between the atoms, as in an electride, count as an atom's unless the density has a maximum there."], "values": {"mean_charges_e": {"Sc": 1.55, "Rh": -0.86, "Zn": -0.14}, "charges_of_unlike_sites_e": {"Zn1": -0.01, "Zn2": -0.14, "Zn3": -0.1, "Zn4": -0.21, "Zn5": -0.14}, "mean_basin_volumes_Å3": {"Sc": 12.8, "Rh": 18.7, "Zn": 14.9}}, "structure": {"cell": {"a": 8.735, "c": 12.81}, "sites": [["Sc", "3a", 0, 0, 0], ["Sc", "3a", 0, 0, 0.3408], ["Rh", "3a", 0, 0, 0.5636], ["Zn", "3a", 0, 0, 0.7665], ["Zn", "9b", 0.1652, 0.8348, 0.1449], ["Zn", "9b", 0.1654, 0.8346, 0.496], ["Zn", "9b", 0.175, 0.825, 0.8463], ["Zn", "18c", 0.0398, 0.3724, 0.3279]], "relaxed_in": "r²SCAN", "starting_structure": "a calculated one from the Alexandria database"}, "ground_state": {"method": "r²SCAN", "program": "our DFT code", "energy_above_hull_meV_per_atom": 33, "magnetic_order": "none"}, "run_times": {"this_property": ["Our DFT code, r²SCAN single point with Bader charges (19 atoms, 400 k-points): 31 s on 16 vCPUs (Intel Xeon)."]}}